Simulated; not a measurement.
{"material": "RhGa on 6H-SiC(000-1)", "family": "contacts to silicon carbide", "design": {"semiconductor": "6H-SiC", "face": "(000-1)", "contact": "RhGa"}, "name": "RhGa on 6H-SiC(000-1)", "semiconductor": "6H-SiC", "semiconductor_face": "(000-1)", "contact": "RhGa", "contact_structure": "relaxed from COD 1540930", "contact_space_group": "Pm-3m", "spin": "none, so any magnetic order is left out", "terminating_element": null, "segregated_element": null, "method": "Periodic cells of alternating semiconductor and contact, each with two interfaces and its own orientation of the contact, which takes the strain. The learned potential PET-MAD chose each cell's endings and arrangement. Our DFT code then relaxed all but the semiconductor's middle in r²SCAN (PAW, 480 eV). A barrier joins r²SCAN's Fermi level to the bulk's HSE06 band edges through the electrostatic potential in that middle, with spin–orbit coupling in the valence edge. It is the named face's, and the interface energy is the mean of that face's and the opposite one's. The interface energy is against the bulk semiconductor and the strained contact, whose strain energy is the learned potential's, at the chemical potentials given, which are in the middle of any range that is left free, and against the pure element for any added atoms. That with no reservoir has each cell at the potentials that favour it least, of those that the two crystals allow. A relaxation has settled once its forces are under 0.12 eV/Å and the next step promises under 0.03 eV, or once they are under 0.35 eV/Å and two steps have gained under 0.03 eV.", "check_against_measurements": {"summary": "This method failed its comparison with measurements on such contacts. Against 8 published barriers of cleanly laid or reacted contacts on bare 6H-SiC, it was 0.39 eV off (root mean square), and 0.18 eV too high on average. Seven more, on oxygen-covered 3C-SiC, were 0.71 eV too low. Over all 15, the difference between two contacts was 0.51 eV off, which is worse than the 0.41 eV of predicting none, and had the right sign in only 12 of 23 pairs that differ by 0.2 eV or more. Most compounds, and interface energies, are unchecked. The calculated gaps are 0.11 to 0.14 eV under the measured ones in Hara's thesis (Kyoto University). So these values are this method's, and aren't known to be a real contact's.", "properties": {}}, "notes": ["with one cell, the barrier is that of the arrangement found, and another search could give a different one", "on this polar face the barrier is rough, as the potential's slope in the semiconductor's middle is followed in a straight line to the face", "every interface is clean and at 0 K; the search lets the outer 3 to 4 Å of each crystal mix, which for a reactive metal can take up most or all of the contact, as that may be only 11 Å thick", "the search is short and can miss the lowest arrangement, and the barriers have no image lowering or band bending", "the k-mesh is shifted to leave out the zone's centre, so states at a band's very edge aren't sampled; a negative barrier means that the Fermi level lies in the band, and its size is rough", "VASP supplied the band edges' small steps from the k-mesh to the true extrema, and the spin–orbit shift", "the search could add or remove outer atoms, so the element that meets the contact needn't be the one that usually ends this face"], "electron_barrier_eV": 1.46, "hole_barrier_eV": 1.45, "hse06_band_gap_eV": 2.91, "interface_energy_J_per_m2": 1.5, "interface_energy_with_no_reservoir_J_per_m2": 2.3, "values_are": "means over the cells", "cells_without_a_result": 0, "barrier_standard_error_eV": 0.27, "barrier_standard_error_is": "from the 0.27 eV by which such a contact's cells usually scatter", "chemical_potentials_against_the_elements_eV": {"Si": -0.36, "C": -0.36, "Rh": -0.73, "Ga": -0.73}, "cells": [{"contact_face": "(111)", "contact_strains_percent": [-4.2, -4.2], "area_angstrom2": 57.4, "formula": "C55Ga28Rh32Si63", "electron_barrier_eV": 1.46, "hole_barrier_eV": 1.45, "interface_energy_J_per_m2": 1.5, "rough_electron_barrier_at_the_opposite_face_eV": 1.59, "k_mesh": [4, 4, 1], "largest_force_eV_per_angstrom": 0.144, "relaxation_settled": true, "thickest_mixed_layer_angstrom": 0.0, "contact_atoms": 60, "contact_atoms_over_3.6_angstrom_from_the_semiconductors": 39, "structure_from_the_learned_potential": {"lattice_angstrom": [[6.153, 5.329, 0.0], [-7.692, 2.664, 0.0], [2.921, -0.626, 36.373]], "species": ["Ga", "Ga", "Ga", "Ga", "Rh", "Rh", "Rh", "Rh", "Ga", "Ga", "Ga", "Ga", "Rh", "Rh", "Rh", "Rh", "Si", "Si", "Si", "Si", "Si", "Si", "Si", "C", "C", "C", "C", "C", "C", "Si", "Si", "Si", "Si", "Si", "Si", "Si", "C", "C", "C", "C", "C", "C", "C", "Si", "Si", "Si", "Si", "Si", "Si", "Si", "C", "C", "C", "C", "C", "C", "C", "Si", "Si", "Si", "Si", "Si", "Si", "Si", "C", "C", "C", "C", "C", "C", "C", "Si", "Si", "Si", "Si", "Si", "Si", "Si", "C", "C", "C", "C", "C", "C", "C", "Si", "Si", "Si", "Si", "Si", "Si", "Si", "C", "C", "C", "C", "C", "C", "C", "Si", "Si", "Si", "Si", "Si", "Si", "Si", "C", "C", "C", "C", "C", "C", "C", "Si", "Si", "Si", "Si", "Si", "Si", "Si", "C", "C", "C", "C", "C", "C", "C", "Si", "Si", "Si", "Si", "Si", "Si", "Si", "Rh", "Rh", "Rh", "Rh", "Ga", "Ga", "Ga", "Ga", "Rh", "Rh", "Rh", "Rh", "Ga", "Ga", "Ga", "Ga", "Rh", "Rh", "Rh", "Rh", "Ga", "Ga", "Ga", "Ga", "Rh", "Rh", "Rh", "Rh", "Ga", "Ga", "Ga", "Ga", "Rh", "Rh", "Rh", "Rh", "Ga", "Ga", "Ga", "Ga", "Rh", "Rh", "Rh", "Rh"], "cartesian_positions_angstrom": [[0.939, 4.629, -15.156], [-2.171, 1.954, -15.099], [-2.931, 5.956, -15.024], [-6.007, 3.282, -14.998], [0.16, 2.38, -14.255], [3.243, 5.078, -14.236], [-0.602, 6.428, -14.216], [-3.744, 3.703, -14.196], [-1.387, 4.139, -13.184], [2.469, 2.906, -13.19], [5.569, 5.413, -13.102], [-4.532, 1.645, -12.829], [0.922, 4.674, -12.645], [-2.078, 1.92, -12.547], [-2.907, 5.839, -12.39], [-6.091, 3.554, -12.018], [-0.271, 1.943, -10.817], [-4.383, 4.694, -10.737], [-1.59, 4.651, -10.437], [1.506, 4.589, -10.414], [-3.029, 1.882, -10.376], [4.627, 4.464, -10.362], [-6.126, 2.185, -10.05], [-0.051, 3.625, -9.884], [-1.499, 0.928, -9.757], [-3.094, 3.669, -9.766], [3.022, 3.639, -9.764], [1.552, 6.363, -9.733], [-1.488, 6.366, -9.677], [-0.016, 3.549, -7.95], [3.06, 3.555, -7.893], [-3.093, 3.589, -7.881], [-6.15, 3.454, -7.902], [-1.518, 0.901, -7.87], [1.563, 6.238, -7.854], [-1.539, 6.237, -7.82], [1.52, 2.628, -7.325], [-1.546, 2.683, -7.273], [0.014, 5.322, -7.26], [3.088, 5.329, -7.252], [-3.09, 5.346, -7.24], [-4.589, 2.669, -7.206], [6.142, 5.334, -7.192], [-4.608, 2.67, -5.334], [-3.081, 5.334, -5.349], [-1.538, 2.672, -5.366], [0.007, 5.322, -5.359], [0.0, 0.006, -5.327], [1.531, 2.653, -5.387], [3.079, 5.33, -5.357], [-6.15, 3.556, -4.713], [3.066, 3.55, -4.73], [-3.07, 3.558, -4.714], [-1.535, 6.214, -4.715], [-1.543, 0.896, -4.714], [0.004, 3.547, -4.729], [1.539, 6.216, -4.717], [-6.153, 3.553, -2.831], [3.077, 3.553, -2.831], [-3.077, 3.553, -2.831], [-1.538, 6.217, -2.831], [-1.538, 0.888, -2.831], [0.0, 3.553, -2.831], [1.538, 6.217, -2.831], [0.0, 1.776, -2.204], [1.538, 4.441, -2.204], [-4.615, 4.441, -2.204], [4.615, 4.441, -2.204], [-3.077, 1.776, -2.204], [-1.538, 4.441, -2.204], [0.0, 7.105, -2.204], [0.0, 1.776, -0.317], [1.538, 4.441, -0.317], [-4.615, 4.441, -0.317], [4.615, 4.441, -0.317], [-3.077, 1.776, -0.317], [-1.538, 4.441, -0.317], [0.0, 7.105, -0.317], [-4.615, 2.664, 0.307], [-3.077, 5.329, 0.307], [-1.538, 2.664, 0.307], [0.0, 5.329, 0.307], [0.0, 0.0, 0.307], [1.538, 2.664, 0.307], [3.077, 5.329, 0.307], [-4.615, 2.664, 2.2], [-3.077, 5.329, 2.2], [-1.538, 2.664, 2.2], [0.0, 5.329, 2.2], [0.0, 0.0, 2.2], [1.538, 2.664, 2.2], [3.077, 5.329, 2.2], [0.0, 1.776, 2.831], [1.538, 4.441, 2.831], [-4.615, 4.441, 2.831], [4.615, 4.441, 2.831], [-3.077, 1.776, 2.831], [-1.538, 4.441, 2.831], [0.0, 7.105, 2.831], [0.014, 1.782, 4.714], [1.541, 4.445, 4.726], [-4.615, 4.439, 4.715], [4.615, 4.423, 4.714], [-3.09, 1.782, 4.714], [-1.534, 4.434, 4.726], [-0.007, 7.102, 4.726], [-6.14, 3.552, 5.358], [3.071, 3.538, 5.358], [-3.085, 3.561, 5.358], [-1.537, 6.198, 5.368], [-1.538, 0.886, 5.265], [0.013, 3.56, 5.367], [1.523, 6.221, 5.367], [-1.539, 0.885, 7.107], [-3.081, 3.565, 7.26], [3.064, 3.54, 7.26], [-6.139, 3.544, 7.26], [0.011, 3.56, 7.274], [1.524, 6.218, 7.275], [-1.536, 6.198, 7.275], [-1.528, 2.646, 7.744], [3.085, 5.343, 7.746], [6.134, 5.324, 7.746], [-3.076, 5.343, 7.935], [-4.602, 2.65, 7.935], [1.522, 2.654, 7.934], [-0.0, 5.326, 7.995], [-0.162, 0.322, 9.568], [-1.74, 2.363, 9.568], [3.442, 5.311, 9.569], [1.22, 2.254, 9.808], [-3.271, 5.806, 9.809], [-4.105, 2.588, 9.808], [0.001, 5.328, 9.979], [-4.614, 4.436, 11.228], [-0.519, 3.292, 11.256], [-1.508, 6.8, 11.258], [2.029, 5.892, 11.262], [-1.539, 0.886, 12.078], [-5.488, 2.304, 12.206], [-2.332, 4.749, 12.207], [1.667, 3.593, 12.209], [-3.069, 2.629, 13.162], [0.737, 1.336, 13.162], [3.868, 4.018, 13.163], [-0.002, 5.327, 13.264], [-4.616, 4.438, 13.988], [-1.537, 7.104, 14.016], [-0.773, 3.107, 14.015], [2.306, 5.768, 14.016], [-1.541, 0.886, 14.976], [-5.384, 2.236, 14.986], [1.549, 3.538, 14.982], [-2.328, 4.874, 14.985], [0.763, 1.328, 15.846], [-3.077, 2.658, 15.85], [3.844, 3.998, 15.843], [-0.003, 5.326, 15.853], [2.304, 5.769, 16.767], [-1.546, 7.101, 16.77], [-0.768, 3.103, 16.766], [-4.621, 4.442, 16.77], [-1.542, 0.886, 17.674], [-5.388, 2.218, 17.671], [1.535, 3.549, 17.673], [-2.311, 4.879, 17.669], [-0.003, 5.322, 18.558], [3.837, 3.99, 18.564], [-3.085, 2.665, 18.551], [0.769, 1.332, 18.564], [2.298, 5.775, 19.5], [-1.538, 7.1, 19.505], [-0.775, 3.104, 19.497], [-4.62, 4.436, 19.505], [-2.302, 4.867, 20.341], [1.516, 3.56, 20.387], [-5.386, 2.211, 20.338], [-1.549, 0.896, 20.33]]}, "structure_relaxed_in_r2scan": {"lattice_angstrom": [[6.153, 5.329, 0.0], [-7.692, 2.664, 0.0], [2.961, -0.515, 36.441]], "species": ["Ga", "Ga", "Ga", "Ga", "Rh", "Rh", "Rh", "Rh", "Ga", "Ga", "Ga", "Ga", "Rh", "Rh", "Rh", "Rh", "Si", "Si", "Si", "Si", "Si", "Si", "Si", "C", "C", "C", "C", "C", "C", "Si", "Si", "Si", "Si", "Si", "Si", "Si", "C", "C", "C", "C", "C", "C", "C", "Si", "Si", "Si", "Si", "Si", "Si", "Si", "C", "C", "C", "C", "C", "C", "C", "Si", "Si", "Si", "Si", "Si", "Si", "Si", "C", "C", "C", "C", "C", "C", "C", "Si", "Si", "Si", "Si", "Si", "Si", "Si", "C", "C", "C", "C", "C", "C", "C", "Si", "Si", "Si", "Si", "Si", "Si", "Si", "C", "C", "C", "C", "C", "C", "C", "Si", "Si", "Si", "Si", "Si", "Si", "Si", "C", "C", "C", "C", "C", "C", "C", "Si", "Si", "Si", "Si", "Si", "Si", "Si", "C", "C", "C", "C", "C", "C", "C", "Si", "Si", "Si", "Si", "Si", "Si", "Si", "Rh", "Rh", "Rh", "Rh", "Ga", "Ga", "Ga", "Ga", "Rh", "Rh", "Rh", "Rh", "Ga", "Ga", "Ga", "Ga", "Rh", "Rh", "Rh", "Rh", "Ga", "Ga", "Ga", "Ga", "Rh", "Rh", "Rh", "Rh", "Ga", "Ga", "Ga", "Ga", "Rh", "Rh", "Rh", "Rh", "Ga", "Ga", "Ga", "Ga", "Rh", "Rh", "Rh", "Rh"], "cartesian_positions_angstrom": [[0.899, 4.527, -15.146], [-2.208, 1.841, -15.124], [-2.96, 5.847, -15.017], [-6.037, 3.171, -15.027], [0.135, 2.271, -14.294], [3.171, 4.968, -14.24], [-0.606, 6.327, -14.216], [-3.789, 3.582, -14.224], [-1.461, 4.028, -13.237], [2.468, 2.808, -13.22], [5.56, 5.33, -13.142], [-4.578, 1.506, -12.759], [0.843, 4.496, -12.597], [-2.105, 1.812, -12.578], [-2.912, 5.778, -12.398], [-6.127, 3.513, -12.019], [-0.295, 1.922, -10.84], [-4.398, 4.69, -10.751], [-1.619, 4.674, -10.443], [1.51, 4.598, -10.391], [-3.029, 1.893, -10.379], [4.625, 4.44, -10.377], [-6.129, 2.188, -10.04], [-0.07, 3.623, -9.934], [-1.506, 0.905, -9.767], [-3.111, 3.672, -9.769], [3.007, 3.632, -9.762], [1.555, 6.369, -9.718], [-1.484, 6.378, -9.67], [-0.016, 3.556, -7.958], [3.057, 3.554, -7.889], [-3.101, 3.585, -7.882], [-6.152, 3.448, -7.896], [-1.517, 0.894, -7.872], [1.572, 6.24, -7.836], [-1.537, 6.24, -7.817], [1.516, 2.626, -7.331], [-1.547, 2.686, -7.281], [0.015, 5.322, -7.258], [3.094, 5.324, -7.242], [-3.087, 5.343, -7.242], [-4.593, 2.668, -7.195], [6.138, 5.331, -7.183], [-4.607, 2.668, -5.33], [-3.083, 5.334, -5.352], [-1.54, 2.671, -5.366], [0.008, 5.322, -5.356], [-0.002, 0.005, -5.325], [1.53, 2.654, -5.386], [3.082, 5.33, -5.352], [-6.151, 3.557, -4.713], [3.068, 3.551, -4.728], [-3.071, 3.56, -4.713], [-1.537, 6.213, -4.716], [-1.541, 0.895, -4.711], [0.001, 3.547, -4.731], [1.542, 6.214, -4.714], [-6.153, 3.553, -2.831], [3.077, 3.553, -2.831], [-3.077, 3.553, -2.831], [-1.538, 6.217, -2.831], [-1.538, 0.888, -2.831], [0.0, 3.553, -2.831], [1.538, 6.217, -2.831], [0.0, 1.776, -2.204], [1.538, 4.441, -2.204], [-4.615, 4.441, -2.204], [4.615, 4.441, -2.204], [-3.077, 1.776, -2.204], [-1.538, 4.441, -2.204], [0.0, 7.105, -2.204], [0.0, 1.776, -0.317], [1.538, 4.441, -0.317], [-4.615, 4.441, -0.317], [4.615, 4.441, -0.317], [-3.077, 1.776, -0.317], [-1.538, 4.441, -0.317], [0.0, 7.105, -0.317], [-4.615, 2.664, 0.307], [-3.077, 5.329, 0.307], [-1.538, 2.664, 0.307], [0.0, 5.329, 0.307], [0.0, 0.0, 0.307], [1.538, 2.664, 0.307], [3.077, 5.329, 0.307], [-4.615, 2.664, 2.2], [-3.077, 5.329, 2.2], [-1.538, 2.664, 2.2], [0.0, 5.329, 2.2], [0.0, 0.0, 2.2], [1.538, 2.664, 2.2], [3.077, 5.329, 2.2], [0.0, 1.776, 2.831], [1.538, 4.441, 2.831], [-4.615, 4.441, 2.831], [4.615, 4.441, 2.831], [-3.077, 1.776, 2.831], [-1.538, 4.441, 2.831], [0.0, 7.105, 2.831], [0.012, 1.786, 4.716], [1.539, 4.448, 4.725], [-4.615, 4.443, 4.716], [4.616, 4.426, 4.715], [-3.091, 1.785, 4.715], [-1.535, 4.437, 4.724], [-0.006, 7.106, 4.725], [-6.14, 3.555, 5.357], [3.07, 3.543, 5.356], [-3.084, 3.565, 5.358], [-1.536, 6.201, 5.362], [-1.54, 0.888, 5.27], [0.013, 3.565, 5.364], [1.523, 6.226, 5.363], [-1.54, 0.888, 7.108], [-3.079, 3.567, 7.259], [3.064, 3.542, 7.257], [-6.139, 3.548, 7.258], [0.016, 3.557, 7.267], [1.526, 6.23, 7.265], [-1.545, 6.202, 7.264], [-1.522, 2.645, 7.75], [3.082, 5.349, 7.75], [6.129, 5.325, 7.748], [-3.08, 5.346, 7.94], [-4.597, 2.658, 7.94], [1.525, 2.653, 7.94], [-0.002, 5.331, 7.956], [-0.124, 0.283, 9.576], [-1.718, 2.403, 9.578], [3.384, 5.295, 9.579], [1.216, 2.247, 9.819], [-3.286, 5.815, 9.82], [-4.084, 2.59, 9.819], [-0.008, 5.337, 9.894], [-4.613, 4.441, 11.278], [-0.487, 3.384, 11.228], [-1.458, 6.732, 11.238], [1.92, 5.87, 11.233], [-1.554, 0.873, 12.038], [-5.494, 2.325, 12.213], [-2.342, 4.736, 12.231], [1.678, 3.58, 12.245], [-3.067, 2.606, 13.196], [0.718, 1.341, 13.205], [3.881, 4.023, 13.209], [-0.001, 5.326, 13.327], [-4.621, 4.433, 14.001], [-1.536, 7.102, 14.033], [-0.789, 3.108, 14.03], [2.301, 5.757, 14.03], [-1.543, 0.883, 15.019], [-5.383, 2.244, 15.02], [1.547, 3.526, 15.021], [-2.341, 4.868, 15.026], [0.759, 1.325, 15.874], [-3.084, 2.657, 15.872], [3.836, 3.991, 15.867], [-0.01, 5.323, 15.885], [2.302, 5.767, 16.787], [-1.547, 7.098, 16.792], [-0.774, 3.102, 16.795], [-4.624, 4.438, 16.808], [-1.545, 0.883, 17.711], [-5.393, 2.212, 17.709], [1.53, 3.548, 17.708], [-2.314, 4.879, 17.714], [0.002, 5.323, 18.575], [3.829, 3.987, 18.584], [-3.094, 2.66, 18.57], [0.777, 1.33, 18.588], [2.303, 5.775, 19.556], [-1.543, 7.098, 19.556], [-0.777, 3.104, 19.544], [-4.612, 4.431, 19.561], [-2.286, 4.873, 20.368], [1.513, 3.565, 20.412], [-5.394, 2.195, 20.397], [-1.546, 0.892, 20.338]]}}], "notes_on_the_results": {"notes": ["the search could add or remove atoms at the chemical potentials given, as if from a reservoir, and the interface energy includes what that gained; had the two crystals been their only source, with pure elements left over, the same cells would give 2.30 J/m², or less if those elements reacted in turn"]}, "run_times": ["structure search with the learned potential PET-MAD (178 atoms): 702 s on 16 vCPUs (AMD EPYC).", "r²SCAN relaxation in our DFT code (178 atoms): 198 s on 16 vCPUs (Intel Xeon).", "r²SCAN single point in our DFT code (178 atoms): 583 s on 16 vCPUs (AMD EPYC)."]}